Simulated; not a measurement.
{"formula": "MgRhGe4", "space_group": "I4/mcm", "property": "Bader charges", "method": {"name": "r²SCAN, with Bader's analysis of the density", "program": "our DFT code", "known_error": "In our tests on over 100 crystals, our DFT code's and VASP's mean charges of an element differed by 0.01 e in the median, and by about 0.3 e at most, in perchlorates, where our DFT code's match a calculation with all the electrons."}, "notes": ["A Bader charge is not an oxidation state: in a salt it's usually smaller, and in an alloy it also counts how the atoms share the space.", "Our own script averages the atoms' charges, and gives any maximum of the density on a bond between two like atoms of a non-metal or metalloid to those atoms.", "Electrons between the atoms, as in an electride, count as an atom's unless the density has a maximum there."], "structure": {"cell": {"a": 6.177, "c": 11.105}, "sites": [["Mg", "4c", 0, 0, 0], ["Rh", "4a", 0, 0, 0.25], ["Ge", "16l", 0.1473, 0.6473, 0.147]], "relaxed_in": "r²SCAN", "starting_structure": "a calculated one from the Alexandria database"}, "values": {"mean_charges_e": {"Mg": 1.62, "Rh": -0.91, "Ge": -0.18}, "mean_basin_volumes_Å3": {"Mg": 6.1, "Rh": 18.6, "Ge": 20.3}}, "ground_state": {"method": "r²SCAN", "program": "our DFT code", "energy_above_hull_meV_per_atom": 161, "magnetic_order": "none"}, "run_times": {"this_property": ["Our DFT code, r²SCAN single point with Bader charges (12 atoms, 432 k-points): 35 s on 4 vCPUs (Intel Xeon)."]}}